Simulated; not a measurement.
{"formula": "Y4U2O11", "space_group": "C2", "property": "relaxed structure and formation energy", "method": {"name": "r²SCAN+U (U = 1 eV on uranium)", "program": "dft", "known_error": "On oxides and halides of Ce and uranium in our tests, it missed measured formation enthalpies by 0.04 eV per atom on average."}, "notes": ["A learned potential took the relaxation's first steps, and DFT finished it. No distortion of lower symmetry was looked for, except any that an order of spins or orbitals brings, so the crystal may be unstable against one.", "The values with spin–orbit coupling rest on a further run, with no atom moved and the spins started along c. All the others leave it out.", "The hull is built from a list of measured and predicted phases of these elements, in the same method. Most of those were relaxed by a learned potential and then loosely by DFT, which in a few left the potential's cell as it was.", "The energies of the metals with a U, and of O₂, F₂ and Cl₂, each have a shift that is fitted to measured formation enthalpies.", "A label such as Y1 counts that element's sites, in the structure's order.", "Our list of phases has no other structure of this formula, so none was compared.", "The moments on uranium are the spins alone, without the orbital moment, which opposes the spin and is usually as large or larger. The real moments on uranium, and their order, may be quite different, or they may vanish.", "Uranium has no stable isotope, so this crystal is radioactive.", "The formation energy isn't corrected for spin–orbit coupling.", "In our tests on UO₂, CeO₂ and CeF₃, the gap in r²SCAN+U was about 1 to 3 eV too narrow (against the measured gaps in Chen and Kaltsoyannis, J. Phys. Chem. C 126, 11426, 2022; Lukens et al., Chemical Science, 2023; and Itoh et al., Journal of Luminescence, 2009).", "With spin–orbit coupling a gap in r²SCAN+U is usually too narrow, so it needn't be nearer the real one than the gap without.", "r²SCAN+U can choose the wrong magnetic order, or give one to a crystal that really has none."], "caution": "Some of these results are doubtful; see the notes after them.", "structure": {"cell": {"a": 12.256, "b": 5.375, "c": 7.388, "beta": 107.76}, "sites": [["Y", "4c", 0.0032, 0, 0.243], ["Y", "4c", 0.1789, 0.4492, 0.5837], ["U", "4c", 0.1582, 0.495, 0.0726], ["O", "2a", 0, 0.2654, 0], ["O", "2a", 0, 0.7482, 0], ["O", "2b", 0, 0.2285, 0.5], ["O", "4c", 0.1364, 0.6912, 0.8069], ["O", "4c", 0.1539, 0.7324, 0.3462], ["O", "4c", 0.1723, 0.2416, 0.3041], ["O", "4c", 0.1832, 0.2051, 0.8586]], "relaxed_in": "r²SCAN+U (U = 1 eV on uranium)", "before_relaxation": {"source": "a guess, made by putting other elements into another crystal's structure, and relaxing or resizing it with learned potentials", "space_group": "C2", "cell": {"a": 12.218, "b": 5.373, "c": 7.405, "beta": 107.71}, "sites": [["Y", "4c", 0.0025, 0, 0.2428], ["Y", "4c", 0.1789, 0.4479, 0.5839], ["U", "4c", 0.1583, 0.4949, 0.0735], ["O", "2a", 0, 0.2663, 0], ["O", "2a", 0, 0.747, 0], ["O", "2b", 0, 0.2274, 0.5], ["O", "4c", 0.1363, 0.6895, 0.8073], ["O", "4c", 0.1532, 0.731, 0.3473], ["O", "4c", 0.1724, 0.2415, 0.3035], ["O", "4c", 0.1836, 0.2046, 0.858]]}}, "values": {"formation_energy_eV_per_atom": -3.799, "energy_above_hull_meV_per_atom": 46, "band_gap_eV": 1.66, "gap_is_direct": true, "least_direct_gap_eV": 1.66, "density_g_per_cm3": 7.22, "volume_Å3_per_atom": 13.63, "magnetic_order": "ferromagnetic", "kind_of_order_is_decided_in_this_method": false, "net_moment_μB_per_formula_unit": 2.0, "band_gap_with_spin_orbit_eV": 1.39, "dimensions_of_bonding": 3, "is_polar": true, "nearest_neighbours_Å": {"U–O": 2.15, "Y–O": 2.24}, "neighbours": {"Y1 and Y2": "7 O at 2.24 to 2.44 Å", "U": "7 O at 2.15 to 2.40 Å [1 more O at 2.90 Å]", "O1, O2 and O7": "2 U at 2.17 to 2.31 Å and 2 Y at 2.24 to 2.44 Å", "O3": "4 Y (2 at 2.27 and 2 at 2.40 Å)", "O4": "1 U at 2.17 Å and 2 Y at 2.28 and 2.33 Å", "O5": "3 Y (2 at 2.27 and 1 at 2.28 Å) and 1 U at 2.40 Å", "O6": "1 U at 2.15 Å and 3 Y (1 at 2.33, 1 at 2.36 and 1 at 2.37 Å)"}, "shortest_distances_of_other_pairs_Å": {"Y–Y": 3.57, "Y–U": 3.65, "U–U": 3.69}, "lowest_mixture_of_other_formulas": [{"formula": "YUO4", "space_group": "R-3m", "share_of_atoms": 0.441, "formation_energy_eV_per_atom": -3.791, "structure_is_by_analogy": true}, {"formula": "Y6UO12", "space_group": "R-3", "share_of_atoms": 0.279, "formation_energy_eV_per_atom": -3.883, "structure_is_from": "the Materials Project"}, {"formula": "Y5U2O12", "space_group": "P1", "share_of_atoms": 0.279, "formation_energy_eV_per_atom": -3.889, "structure_is_from": "the Materials Project"}], "energy_above_that_mixture_meV_per_atom": 46}, "notes_on_the_results": {"notes": ["Through its 7 O, Y1 shares edges with 4 Y and 4 U, and corners with 3 Y and 1 U. Through its 7 O, Y2 shares edges with 5 Y and 3 U, and corners with 3 Y and 1 U. Through its 7 O, U shares edges with 7 Y and 1 U, and corners with 2 Y and 2 U.", "The formation energy is relative to hcp Y (ferromagnetic in r²SCAN, unlike the real metal; the moments lower that metal by about 40 meV per Y atom), uranium's fitted energy and O₂'s fitted energy.", "The relaxed crystal is itself among the listed phases, one built by analogy with a form of Sm₄U₂O₁₁.", "The magnetic order is undecided, since the lowest states are too close to rank with confidence.", "Occupations of the f shells' natural orbitals, out of 1 for each spin, with U = 1 eV on uranium: U, majority 0.99, 0.27, 0.21, 0.13, 0.09, 0.08, 0.07 and minority 0.21, 0.15, 0.11, 0.08 × 2, 0.07, 0.04. These 5f orbitals are found without spin–orbit coupling, which would mix them, so the real states are combinations of them.", "The electrons with a U may settle in several states, and this is the lowest that a search found in this cell.", "The band gap is direct, at the zone-boundary point k = (1, 0, −0.5). Both edges of the gap belong to the majority spin. Here k is in the reciprocal axes of the conventional cell."]}, "run_times": {"relaxation_and_ground_state": ["The learned potential PET-OMat, first guess at the structure, which DFT may not use (17 atoms): 13 s on 4 vCPUs (AMD EPYC).", "r²SCAN+U single point, 10 runs (17 atoms): from 21 s (36 k-points, light settings) to 86 s (36 k-points, spin-polarised) on 4 vCPUs (Intel Xeon), summing to 9.8 min.", "r²SCAN+U single point, 13 runs (spin-polarised): from 12 s (34 atoms, 18 k-points, light settings) to 2.5 min (68 atoms, 32 k-points, light settings) on 16 vCPUs, summing to 12 min.", "r²SCAN+U single point (68 atoms, 64 k-points, spin-polarised): 6.2 min on 32 vCPUs (Intel Xeon).", "r²SCAN+U search for the lowest filling of the orbitals, 2 runs (17 atoms, 15 k-points, spin-polarised, light settings): 27 to 40 s each on 4 vCPUs (Intel Xeon).", "r²SCAN+U relaxation (17 atoms, 36 k-points, spin-polarised, 9 steps): 69 s on 16 vCPUs (AMD EPYC).", "r²SCAN+U single point with band energies, 2 runs (17 atoms, 256 k-points, spin-polarised): 40 s (bands at 5 k-points) and 53 s (bands at 88 k-points) on 16 vCPUs (AMD EPYC).", "r²SCAN+U single point with band energies (17 atoms, 30 k-points, bands at 14 k-points, spin-polarised): 58 s on 4 vCPUs (Intel Xeon).", "r²SCAN+U+SOC single point with band energies, 2 runs (17 atoms, 30 k-points): 2.3 min (bands at 14 k-points) and 5.6 min (with a search for the band edges over many further k-points) on 16 vCPUs.", "Together these used 10 vCPU-hours."]}}